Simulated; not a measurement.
{"formula": "VRuSb", "space_group": "F-43m", "property": "lattice thermal conductivity", "of": {"temperature_K": 600}, "method": {"name": "the phonons' Boltzmann equation with three-phonon, four-phonon and isotope scattering, and wave-like tunnelling between branches, on forces from r²SCAN", "program": "The DFT code, phono3py 4.13 and FourPhonon 1.3, with our own scripts for the force constants", "known_error": "In our test of r²SCAN near 300 K on 44 crystals that are bonded in three dimensions, it lay typically 13% above single crystals' measured values and 50% above polycrystals', and one in ten was off by a factor of 2."}, "notes": ["The crystal is taken as perfectly ordered, and any mixing of its elements on one kind of site, as in a solid solution, would usually lower the conductivity, and greatly if their masses differ widely.", "The conductivity is a mean over directions, for the perfect lattice as it is at 0 K, whether or not that survives to this temperature.", "The force constants were fitted to the forces in 78 randomly displaced supercells, with Born charges found by perturbation theory with r²SCAN.", "The strongest bonds set the cubic forces' share, which says little of a loosely held atom.", "The carriers' medians are weighted by the heat that each mode carries, and that of the free path needn't be the product of the other two. These medians follow whichever modes still carry the heat, so more scattering can raise them.", "Branches are counted from the lowest at each wavevector.", "The phonons' mesh has 4,913 wavevectors, and a listed mode's share of the heat is that of all its equivalent wavevectors together. The modes nearest Γ also stand for the longer waves that the mesh misses, so their shares, and those of the lowest frequencies, depend on the mesh.", "Tunnelling between branches is in the conductivity, and is left out of the shares of the heat and of the medians.", "The grains' walls are taken to scatter every phonon.", "Wavevectors q are in the reciprocal axes of the conventional cell.", "The values leave out spin–orbit coupling."], "caution": "The crystal's structure or ground state is in some doubt; see the notes after the results.", "values": {"conductivity_W_per_m_K": 7.8, "isotopically_pure_conductivity_W_per_m_K": 7.9, "conductivity_in_100_nm_grains_W_per_m_K": 5.5, "frequency_below_which_heat_is_carried_in_100_nm_grains_cm-1": {"50%": 86, "90%": 210}, "percent_of_heat_by_the_lowest_three_branches_in_100_nm_grains": 86, "lattice_thermal_diffusivity_mm2_per_s": 3.5, "isochoric_heat_capacity_MJ_per_m3_K": 2.25, "heat_carriers": {"median_free_path_nm": 27, "median_speed_km_per_s": 2.5, "median_lifetime_ps": 9.0, "percent_of_heat_capacity_that_carries_half_the_heat": 2.3}, "frequency_below_which_heat_is_carried_cm-1": {"50%": 74, "90%": 191}, "percent_of_heat_by_frequency_cm-1": {"0 to 25": 8, "25 to 50": 22, "50 to 75": 23, "75 to 100": 20, "100 to 125": 12, "125 to 150": 4, "150 to 175": 1, "175 to 200": 1, "200 to 225": 5, "over 225": 4}, "percent_of_heat_by_branch": {"1": 20, "2": 35, "3": 35, "4": 3, "5": 3, "6": 2, "7 to 9": 2}, "modes_that_carry_the_most_heat": [{"branch": 3, "at": "q = (1/17, 1/17, 1/17)", "equivalent_wavevectors": 8, "frequency_cm-1": 31, "speed_km_per_s": 5.4, "lifetime_ps": 66, "percent_of_heat": 5.8}, {"branch": 3, "at": "q = (3/17, 1/17, 1/17)", "equivalent_wavevectors": 24, "frequency_cm-1": 58, "speed_km_per_s": 5.2, "lifetime_ps": 21, "percent_of_heat": 3.6}, {"branch": 3, "at": "q = (2/17, 0, 0)", "equivalent_wavevectors": 6, "frequency_cm-1": 36, "speed_km_per_s": 5.4, "lifetime_ps": 41, "percent_of_heat": 2.5}, {"branch": 3, "at": "q = (2/17, 2/17, 0)", "equivalent_wavevectors": 12, "frequency_cm-1": 49, "speed_km_per_s": 5.1, "lifetime_ps": 23, "percent_of_heat": 2.1}, {"branch": 2, "at": "q = (3/17, 1/17, 1/17)", "equivalent_wavevectors": 24, "frequency_cm-1": 28, "speed_km_per_s": 2.6, "lifetime_ps": 42, "percent_of_heat": 1.8}, {"branch": 3, "at": "q = (3/17, 3/17, 1/17)", "equivalent_wavevectors": 24, "frequency_cm-1": 75, "speed_km_per_s": 4.9, "lifetime_ps": 12, "percent_of_heat": 1.6}, {"branch": 3, "at": "q = (5/17, 3/17, 1/17)", "equivalent_wavevectors": 48, "frequency_cm-1": 98, "speed_km_per_s": 4.3, "lifetime_ps": 7.8, "percent_of_heat": 1.6}, {"branch": 2, "at": "q = (2/17, 2/17, 0)", "equivalent_wavevectors": 12, "frequency_cm-1": 25, "speed_km_per_s": 2.7, "lifetime_ps": 61, "percent_of_heat": 1.5}], "heat_capacity_weighted_anharmonic_linewidth_percent_of_frequency": 1.3, "cubic_forces_at_classical_thermal_displacements_percent_of_harmonic": 20, "four_phonon_percent_of_heat_carrying_phonons_scattering": 12, "tunnelling_percent_of_conductivity": 2}, "structure": {"cell": {"a": 6.007}, "sites": [["V", "4a", 0, 0, 0], ["Ru", "4c", 0.25, 0.25, 0.25], ["Sb", "4b", 0.5, 0.5, 0.5]], "relaxed_in": "r²SCAN", "starting_structure": "a calculated one from the Materials Project"}, "ground_state": {"method": "r²SCAN", "program": "dft", "energy_above_hull_meV_per_atom": 14, "magnetic_order": "none"}, "notes_on_the_results": {"notes": ["The conductivity would be 15% higher without four-phonon scattering, and unchanged in the relaxation-time approximation.", "Our own correction for the longest sound waves, which phono3py's mesh samples poorly, gives 7% of the conductivity.", "By the fitted force constants, the lowest optical mode at Γ is 195 cm⁻¹, with 77% of its kinetic energy on V and 21% on Sb; and the lowest mode of the waves that double the cell, at X, is 79 cm⁻¹, moving the atoms mostly across the wavevector, with 52% of its kinetic energy on Sb and 39% on Ru.", "A separate calculation of its harmonic spectrum, by frozen waves, found no imaginary mode at its own wavevectors.", "The remaining notes are on the crystal's structure and ground state.", "In r²SCAN, a gap as narrow as this crystal's is often half the real one, or less."]}, "run_times": {"this_property": ["Drawing of randomly displaced supercells: 1 s on 4 vCPUs (AMD EPYC).", "r²SCAN single point, 76 runs: from 17 s (18 atoms, 24 k-points) to 44 s (30 atoms, 16 k-points) on 4 vCPUs (AMD EPYC), summing to 36 min.", "r²SCAN single point, 6 runs (30 atoms): from 13 s (18 k-points) to 46 s (48 k-points) on 16 vCPUs (AMD EPYC), summing to 2.4 min.", "r²SCAN DFPT permittivity and Born charges with their ground state (3 atoms, 432 k-points, further k-points of its own for the field's response): 13 s on 4 vCPUs (AMD EPYC).", "phono3py and FourPhonon, phonon Boltzmann transport with three-phonon scattering and randomly sampled four-phonon processes, after a fit of force constants to given forces (3 atoms, 4,913 three-phonon q-points): 63 s on 16 vCPUs (Intel Xeon).", "Together these used 3.3 vCPU-hours."]}}